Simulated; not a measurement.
{"formula": "CuRhF6", "space_group": "P-31c", "property": "band gap", "method": {"name": "HSE06, without phonons or spin–orbit coupling", "program": "dft", "known_error": "In our tests on 44 magnetic insulators of 3d metals, HSE06 missed the measured gap, mostly an edge of absorption, by 0.7 eV on average, and was usually too wide."}, "notes": ["The least direct gap is taken within one spin.", "HSE06's band edges were sought on its k-mesh, at points where the ground state's bands lie at or near their edges, and where its own levels pointed to a narrower gap. So a place that symmetry doesn't fix is usually taken from those bands, and is only rough.", "Coordinates of k are in the reciprocal axes of the conventional cell.", "The remaining notes are on the crystal's structure and ground state.", "r²SCAN can choose the wrong magnetic order, or give one to a crystal that really has none."], "caution": "The crystal's structure or ground state is in some doubt; see the notes after the results.", "structure": {"cell": {"a": 4.794, "c": 9.015}, "sites": [["Cu", "2c", "1/3", "2/3", 0.25], ["Rh", "2b", 0, 0, 0], ["F", "12i", 0.0075, 0.3353, 0.1245]], "relaxed_in": "r²SCAN", "starting_structure": "a calculated one from the Alexandria database"}, "values": {"band_gap_eV": 1.1, "gap_type": "indirect, but nearly direct", "valence_top_at": "M", "conduction_bottom_at": "near k = (0.26, −0.13, 0.23)", "least_direct_gap_eV": 1.12, "least_direct_gap_at": "M"}, "ground_state": {"method": "r²SCAN", "program": "dft", "energy_above_hull_meV_per_atom": 9, "band_gap_eV": 0.28, "magnetic_order": "ferromagnetic"}, "notes_on_the_results": {"notes": ["Both edges belong to the minority spin.", "The remaining notes are on the crystal's structure and ground state.", "The crystal lies 9 meV per atom above another structure of this formula, one from OQMD in space group R-3.", "The ground state leaves out spin–orbit coupling, which is strong on Rh, and can change or remove the moments, and with them the order and any gap."]}, "run_times": {"this_property": ["HSE06 single point with band energies (16 atoms, 48 k-points, bands at 6 k-points, spin-polarised): 57 s on 16 vCPUs (AMD EPYC)."]}}